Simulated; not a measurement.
{"formula": "Fe3Ge", "space_group": "Pmmn", "property": "optical response and colour of a metal", "method": {"name": "r²SCAN", "program": "dft", "known_error": "In our tests on 21 metals, its reflectance near 633 nm missed the measured one by 4 percentage points in the median, but by 19 to 28 in copper, TiN and AuAl₂, and in an earlier test by 38 in VN."}, "notes": ["The spectrum is that of independent particles, without local fields or spin–orbit coupling. The free electrons' damping isn't calculated, but taken as 0.1 eV. The transitions between bands are smeared by 0.1 eV, and their lifetimes, which would smooth peaks and dips, are left out.", "A reflectance is a flat surface's at normal incidence, and the colour is that of its mirror reflection in daylight. They and ε are means over polarisations. The film is free-standing and has that mean ε, and the sunlight is AM1.5G. The sphere is far smaller than the wavelength, and a value for a range is a mean over photon energy.", "These are the figures of the magnetic order that is given, and can change much with that order. The plasma energy and colour can be far off if the moments are false.", "The lowest plasmon is taken as the first energy at which ε₁ rises through zero with an ε₂ under 2, or under 5 if that zero is sharp. The strongest peak of energy loss can lie far higher. Over 8 eV ε₁ often grazes zero, so the plasmon can be many eV wide, and another zero could have counted. Its energy hasn't been tested against measurement.", "The remaining notes are on the crystal's structure and ground state.", "r²SCAN puts the magnetic metals Cr, Fe and Co too low in energy beside many of their compounds, so one that has been made can seem unstable, most of all where that element is among its competing phases.", "r²SCAN can give a metal moments that are too large, or that the real one lacks, and can choose the wrong order."], "values": {"unscreened_plasma_energy_of_free_electrons_eV": 5.12, "least_unscreened_plasma_energy_over_polarisations_eV": 4.7, "polarisation_of_plasmon_and_onset": "along a", "lowest_plasmon_eV": 18.97, "interband_onset_eV": null, "reflectance_percent": {"450 nm": 50, "550 nm": 54, "633 nm": 55, "650 nm": 55}, "permittivity_at_633_nm": {"ε1": -2.2, "ε2": 19}, "interband_ε2": {"0.5 eV": 75, "0.75 eV": 51, "1 eV": 34, "1.25 eV": 25, "1.5 eV": 21, "2 eV": 18, "3 eV": 13, "5 eV": 7.4}, "plasmonic_quality_−ε1/ε2_at_633_nm": 0.12, "colour_CIELAB": {"L*": 78, "a*": 0, "b*": 3, "C*": 3}, "sunlight_absorbed_by_an_opaque_piece_percent": 38, "daylight_through_a_10_nm_film_percent": 25, "width_of_hyperbolic_range_eV": 0.0, "absorption_of_a_small_sphere_in_water_um2_per_um3": {"400 to 700 nm": 17, "700 to 1350 nm": 5.5}, "mean_interband_ε2_from_800_to_2500_nm": 39}, "structure": {"origin_choice": 2, "cell": {"a": 4.247, "b": 5.085, "c": 4.569}, "sites": [["Fe", "2a", 0.25, 0.25, 0.1432], ["Fe", "4e", 0.25, 0.5098, 0.651], ["Ge", "2b", 0.25, 0.75, 0.1649]], "relaxed_in": "r²SCAN", "starting_structure": "a guess, made by putting other elements into a known structure and scaling its cell"}, "ground_state": {"method": "r²SCAN", "program": "dft", "energy_above_hull_meV_per_atom": 71, "magnetic_order": "ferromagnetic"}, "notes_on_the_results": {"notes": ["The free electrons' plasma energy is 5.12 eV (5.7 along a, 4.7 along b and 4.9 along c). The plasmon is given for light polarised along a, where the crystal conducts best. That polarisation's ε₁ first rises through zero at 4.63 eV, but with an ε₂ of 7.3 that is too damped to count as a plasmon. The lowest zero that is sharp, or has little loss, is the plasmon at 18.97 eV.", "For light polarised along a, the ε₂ of the transitions between bands is already over 1 at 0.3 eV, the lowest energy that is looked at, so no onset is given. A clear window, in which it stays under 1 just above the plasmon, is looked for only where the plasmon lies under 5 eV.", "At 633 nm, depending on the polarisation, it reflects 56% along a, 52% along b and 57% along c, a contrast of 5 points.", "The absorption of a small sphere of it in water has no strong, clear peak between 0.5 and 5 eV, but rises to 57 μm² per μm³ by 5 eV. The sphere's plasmon needs ε₁ near −3.5 and a small ε₂.", "From 5.66 eV to 7.06 eV, ε₁ is negative for one polarisation and positive for another, and that is the widest of several such stretches. But to count as hyperbolic it has to be larger in size than ε₂ in both, and no such range is 0.05 eV wide. Within that stretch it comes nearest at 5.92 eV, where ε is 1.1 + 6.5i along a, −0.77 + 7.4i along b and −0.21 + 7.2i along c.", "The remaining notes are on the crystal's structure and ground state.", "The search of magnetic orders also led to another form, with space group I4/mmm and 12.08 Å³ per atom, which is 15 meV per atom lower.", "The crystal lies 71 meV per atom above another structure of this formula, one from the Materials Project in space group Pm-3m."]}, "run_times": {"this_property": ["r²SCAN single point with independent-particle optics (8 atoms, 864 k-points, 432-point k-mesh for the optics, 135 bands, k·p interpolation between the k-points, spin-polarised): 68 s on 16 vCPUs (AMD EPYC)."]}}